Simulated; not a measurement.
{"formula": "LaY15O24", "space_group": "C2", "property": "Pockels effect", "method": {"name": "r²SCAN perturbation theory for χ⁽²⁾, the Raman tensors, the Born charges and the vibrations at Γ, in a clamped cell at 0 K and at low optical frequency", "program": "The DFT code, with our own scripts for combining those by Veithen, Gonze and Ghosez's formula", "known_error": "In our tests on ten bulk crystals with gaps over 1.5 eV in r²SCAN, a main entry was typically 16% from the measured one and 0.6 to 1.3 times it, but three or four times off against films of AlN and GaN, and other entries were rougher."}, "notes": ["r is in Voigt's notation, with x along a, y along b and z normal to both. Symmetry gives the entries that aren't listed, and all change sign in the inverted crystal.", "Each largest value is over all polarisations of the light and directions of the field. The field's sense, which isn't given, is the one that makes r positive, and its parts' signs follow that.", "A field E changes the refractive index n by −n³rE/2.", "The electrons' and the ions' parts are given for the six largest entries only.", "The remaining notes are on the crystal's structure and ground state.", "The gap in r²SCAN is typically 20 to 30% too narrow, by our tests."], "values": {"largest_r_pm_per_V": 0.2, "largest_n3r_pm_per_V": 1.49, "largest_n3r_over_the_permittivity_along_the_field_pm_per_V": 0.11, "of_the_largest_r": {"light_polarised": "at θ = 57° from z and φ = 116° from x", "field": "at θ = 62° from z and φ = 51° from x", "electrons_part_pm_per_V": 0.03, "ions_part_pm_per_V": 0.17, "clamped_permittivity_along_the_field": 13.1, "vibrations_that_give_most": [{"frequency_cm-1": 367, "part_pm_per_V": -0.23, "kinetic_energy": "91% on O"}, {"frequency_cm-1": 356, "part_pm_per_V": 0.13, "kinetic_energy": "88% on O and 12% on Y"}]}, "r_pm_per_V": {"r32": 0.18, "r61": -0.17, "r22": 0.16, "r43": 0.09, "r12": -0.07, "r63": -0.05, "r41": 0.03, "r52": -0.01}, "electrons_parts_pm_per_V": {"r32": 0.02, "r61": -0.08, "r22": 0.02, "r43": 0.02, "r12": -0.08, "r63": 0.0}, "ions_parts_pm_per_V": {"r32": 0.16, "r61": -0.09, "r22": 0.14, "r43": 0.07, "r12": 0.01, "r63": -0.05}, "refractive_indices_for_light_polarised": {"at θ = 57° from z and φ = 0° from x": 1.941, "at θ = 33° from z and φ = 180° from x": 1.943, "along b": 1.943}}, "structure": {"cell": {"a": 15.03, "b": 10.663, "c": 10.654, "beta": 134.82}, "sites": [["La", "2a", 0, 0.0006, 0], ["Y", "2a", 0, 0.5058, 0], ["Y", "2b", 0, 0.4396, 0.5], ["Y", "2b", 0, 0.9404, 0.5], ["Y", "4c", 0.0324, 0.7202, 0.2847], ["Y", "4c", 0.0342, 0.2244, 0.7833], ["Y", "4c", 0.2473, 0.2197, 0.745], ["Y", "4c", 0.2476, 0.4712, 0.5282], ["Y", "4c", 0.2491, 0.4733, 0.033], ["Y", "4c", 0.2486, 0.7244, 0.7482], ["O", "4c", 0.1087, 0.0923, 0.7068], ["O", "4c", 0.1094, 0.3534, 0.0115], ["O", "4c", 0.1092, 0.5925, 0.5117], ["O", "4c", 0.1159, 0.8459, 0.2209], ["O", "4c", 0.117, 0.3217, 0.4773], ["O", "4c", 0.1201, 0.6255, 0.981], ["O", "4c", 0.1195, 0.8224, 0.7605], ["O", "4c", 0.1243, 0.1264, 0.2712], ["O", "4c", 0.1506, 0.5792, 0.2806], ["O", "4c", 0.151, 0.8633, 0.5222], ["O", "4c", 0.1537, 0.3634, 0.7831], ["O", "4c", 0.158, 0.0887, 0.0239]], "relaxed_in": "r²SCAN", "starting_structure": "a guess, made by putting other elements into another crystal's structure, and relaxing or resizing it with learned potentials"}, "ground_state": {"method": "r²SCAN", "program": "dft", "energy_above_hull_meV_per_atom": 7, "magnetic_order": "none"}, "notes_on_the_results": {"notes": ["The electrons' response keeps r²SCAN's own gap, which is about 4.6 eV on its k-mesh, though a mesh can miss the band edges. The cell is clamped, as above its acoustic resonances, so the part that a piezoelectric strain adds is left out.", "The product n³r is largest for about the same light and field as r.", "The ratio of n³r to the clamped permittivity along the field is largest for about the same light and field as r."]}, "run_times": {"this_property": ["r²SCAN DFPT Raman tensors and χ⁽²⁾ with their ground state (40 atoms, 2×2×2 k-mesh, further k-points of its own for the field's response): 6.3 min on 16 vCPUs (Intel Xeon).", "r²SCAN DFPT Γ-point phonons, permittivity and Born charges with their ground state (40 atoms, 24 k-points, further k-points of its own for the field's response): 8.5 min on 16 vCPUs (Intel Xeon).", "Together these used 4.0 vCPU-hours."]}}